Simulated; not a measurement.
{"formula": "CaZr2Ir2", "space_group": "I4/mmm", "property": "Mössbauer parameters", "of": {"nucleus": "193Ir"}, "method": {"name": "r²SCAN", "program": "dft", "known_error": "These runs use's own PAW data, which differ from the ground state's."}, "notes": ["Spin–orbit coupling is left out, which can move the gradients at and beside Ir. In our tests it moved some heavy elements' by next to nothing, and Bi's in Bi₂Se₃ by over half."], "structure": {"cell": {"a": 4.511, "c": 11.014}, "sites": [["Ca", "2a", 0, 0, 0], ["Zr", "4d", 0, 0.5, 0.25], ["Ir", "4e", 0, 0, 0.3839]], "relaxed_in": "r²SCAN", "starting_structure": "a calculated one from the Open Quantum Materials Database"}, "values": {"sites": {"Ir": {"isomer_shift_mm_per_s": 2.76, "quadrupole_splitting_mm_per_s": -3.92, "Vzz_1e21_V_per_m2": -25.4, "asymmetry": 0, "Vzz_axis": "along c (towards a neighbouring Ir)"}}}, "ground_state": {"method": "r²SCAN", "program": "dft", "energy_above_hull_meV_per_atom": 2, "magnetic_order": "none"}, "notes_on_the_results": {"notes": ["The parameters are for atoms at rest. Velocities are for the γ ray of 73 keV. The splitting has the sign of eQVzz, for the ground level's tabulated quadrupole moment Q of +751 mb (Stone, IAEA, INDC(NDS)-0833, 2021).", "By Löwdin's projections in the DFT code, Ir's d orbitals hold 8.04 electrons, and dxy + dx²−y² − (dxz + dyz)/2 − dz² is +0.06, with z along the axis of Vzz. These counts move charge from anions to cations, so they compare only between sites with like neighbours, and to about 0.03 electron. A positive imbalance makes Vzz more positive, but uneven p orbitals, which aren't counted, often outweigh it.", "The isomer shift is against Ir metal, from the density at the nucleus by a straight line that is fitted to the measured shifts of 7 sites. So few sites make the known error itself unsure, and five of them are complex ions, which we calculated in salts of our own choice."]}, "run_times": {"this_property": ["r²SCAN single point with electric field gradients (5 atoms, 3,888 k-points): 76 s on 4 vCPUs (Intel Xeon).", "r²SCAN single point with electric field gradients on a coarser k-mesh as a check (5 atoms, 1,600 k-points): 21 s on 4 vCPUs (Intel Xeon).", "r²SCAN single point (5 atoms, 864 k-points): 15 s on 4 vCPUs (AMD EPYC).", "Together these used 7.5 vCPU-minutes."]}}